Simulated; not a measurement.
{"material": "YRh on ZnO(10-10)", "family": "contacts to zinc oxide and gallium oxide", "design": {"semiconductor": "ZnO", "face": "(10-10)", "contact": "YRh"}, "name": "YRh on ZnO(10-10)", "semiconductor": "ZnO", "semiconductor_face": "(10-10)", "contact": "YRh", "contact_structure": "relaxed from COD 2310893", "contact_space_group": "Pm-3m", "spin": "none, so any magnetic order is left out", "terminating_element": null, "segregated_element": null, "method": "Periodic cells of alternating semiconductor and contact, each with two interfaces and its own orientation of the contact, which takes the strain. The learned potential PET-MAD chose each cell's endings and arrangement. Our DFT code then relaxed all but the semiconductor's middle in r²SCAN (PAW, 480 eV). A barrier joins r²SCAN's Fermi level to the bulk's HSE06 band edges through the electrostatic potential in that middle, with spin–orbit coupling in the valence edge. It and the interface energy are means of the cell's two interfaces. The interface energy is against the bulk semiconductor and the strained contact, whose strain energy is the learned potential's, at the chemical potentials given, which are in the middle of any range that is left free, and against the pure element for any added atoms. That with no reservoir has each cell at the potentials that favour it least, of those that the two crystals allow. A relaxation has settled once its forces are under 0.12 eV/Å and the next step promises under 0.03 eV, or once they are under 0.35 eV/Å and two steps have gained under 0.03 eV.", "check_against_measurements": {"summary": "This method failed its comparison with measurements on such contacts. Against published electron barriers of 28 contacts on ZnO and β-Ga₂O₃, it was 0.57 eV off (root mean square), and 0.28 eV too low on average. The difference between two contacts was 0.75 eV off, which is worse than the 0.25 eV of predicting none, as it makes barriers vary with the metal far more than measured ones do. Compounds and interface energies are unchecked. That comparison came before the search was made to favour stoichiometric faces, and a rerun of most of its cases was still worse than predicting none. The calculated gaps of ZnO and β-Ga₂O₃ are only 2.50 and 4.19 eV, against a measured 3.35 (as quoted in Allen's thesis, University of Canterbury, 2008) and 4.88 (as quoted by Mock et al., Physical Review B 96, 245205, 2017), so hole barriers are probably too low. So these values are this method's, and aren't known to be a real contact's.", "properties": {}}, "notes": ["every interface is clean and at 0 K; the search lets the outer 3 to 4 Å of each crystal mix, which for a reactive metal can take up most or all of the contact, as that may be only 11 Å thick", "the search is short and can miss the lowest arrangement, and the barriers have no image lowering or band bending", "the k-mesh is shifted to leave out the zone's centre, so states at a band's very edge aren't sampled; a negative barrier means that the Fermi level lies in the band, and its size is rough", "VASP supplied the band edges' small steps from the k-mesh to the true extrema, and the spin–orbit shift", "in choosing the cells, any more or less O than a stoichiometric face has was priced at whichever end of the semiconductor's range of chemical potentials favours it least"], "caution": "Some of these results are doubtful; see the notes after them.", "electron_barrier_eV": -0.32, "hole_barrier_eV": 2.82, "hse06_band_gap_eV": 2.5, "interface_energy_J_per_m2": -2.44, "interface_energy_with_no_reservoir_J_per_m2": -0.54, "values_are": "means over the cells", "cells_without_a_result": 0, "barrier_standard_error_eV": 0.27, "barrier_standard_error_is": "from the 0.27 eV by which such a contact's cells usually scatter", "chemical_potentials_against_the_elements_eV": {"Zn": -1.64, "O": -1.64, "Y": -0.89, "Rh": -0.89}, "cells": [{"contact_face": "(100)", "contact_strains_percent": [2.0, -5.2], "area_angstrom2": 67.7, "formula": "O70Rh24Y31Zn64", "electron_barrier_eV": -0.32, "hole_barrier_eV": 2.82, "interface_energy_J_per_m2": -2.44, "rough_electron_barriers_at_the_semiconductors_upper_and_lower_faces_from_the_field_in_its_middle_eV": [-0.49, -0.15], "k_mesh": [4, 4, 1], "largest_force_eV_per_angstrom": 0.119, "relaxation_settled": true, "thickest_mixed_layer_angstrom": 2.3, "contact_atoms": 55, "contact_atoms_over_3.6_angstrom_from_the_semiconductors": 33, "structure_from_the_learned_potential": {"lattice_angstrom": [[6.478, 0.0, 0.0], [0.0, 10.451, 0.0], [2.29, 0.857, 40.147]], "species": ["Rh", "Rh", "Rh", "Rh", "Rh", "Rh", "Zn", "Y", "Y", "Y", "O", "Y", "Y", "Zn", "Y", "O", "O", "O", "O", "O", "O", "O", "Zn", "Zn", "O", "Zn", "Zn", "Zn", "Zn", "O", "Zn", "O", "O", "Zn", "O", "O", "O", "O", "O", "Zn", "Zn", "Zn", "Zn", "Zn", "O", "Zn", "O", "Zn", "O", "Zn", "O", "Zn", "O", "Zn", "O", "Zn", "O", "Zn", "O", "Zn", "O", "Zn", "O", "Zn", "O", "Zn", "O", "Zn", "O", "Zn", "O", "Zn", "O", "Zn", "O", "Zn", "O", "Zn", "O", "Zn", "O", "Zn", "O", "Zn", "O", "Zn", "O", "Zn", "O", "Zn", "O", "Zn", "O", "Zn", "O", "Zn", "O", "Zn", "O", "Zn", "O", "Zn", "O", "Zn", "O", "Zn", "O", "Zn", "Zn", "Zn", "Zn", "O", "O", "O", "O", "Zn", "O", "O", "Zn", "O", "Zn", "Zn", "O", "Zn", "Zn", "O", "Zn", "Zn", "O", "O", "Zn", "Zn", "Zn", "O", "O", "O", "Zn", "Y", "Zn", "Zn", "O", "O", "Y", "O", "O", "O", "O", "Y", "Y", "O", "Y", "Y", "Y", "Rh", "Rh", "Rh", "Rh", "Rh", "Rh", "Y", "Y", "Y", "Y", "Y", "Y", "Rh", "Rh", "Rh", "Rh", "Rh", "Rh", "Y", "Y", "Y", "Y", "Y", "Y", "Rh", "Rh", "Rh", "Rh", "Rh", "Rh", "Y", "Y", "Y", "Y", "Y", "Y"], "cartesian_positions_angstrom": [[5.886, 6.869, -14.106], [5.92, 3.654, -13.9], [2.505, 6.878, -13.89], [2.693, 3.884, -13.682], [5.71, 0.109, -13.482], [2.777, 0.072, -13.0], [4.264, 2.17, -12.641], [0.834, 8.553, -12.308], [1.107, 2.24, -12.233], [4.133, 8.086, -12.182], [5.929, 6.67, -11.91], [4.811, 4.843, -11.102], [1.48, 5.575, -10.952], [1.877, 10.496, -10.458], [4.902, 0.354, -10.42], [1.531, 3.335, -10.338], [1.597, 7.87, -10.324], [4.884, 2.768, -10.29], [4.783, 8.6, -10.106], [3.31, 5.715, -9.688], [6.304, 5.611, -9.464], [0.277, 0.623, -9.324], [3.097, 2.654, -9.308], [6.32, 7.634, -9.281], [3.194, 0.669, -9.151], [3.22, 7.709, -9.203], [0.087, 2.642, -9.186], [3.247, 5.22, -7.583], [6.452, 5.189, -7.514], [6.47, 8.412, -7.502], [0.063, 10.397, -7.439], [3.229, 3.256, -7.484], [3.218, 8.41, -7.432], [3.237, 10.392, -7.338], [0.003, 3.218, -7.388], [1.622, 5.817, -6.641], [4.833, 5.836, -6.608], [4.904, 0.596, -6.553], [1.626, 0.619, -6.486], [4.83, 2.579, -6.512], [1.642, 2.594, -6.474], [4.864, 7.811, -6.495], [1.582, 7.786, -6.504], [4.863, 0.008, -4.641], [4.859, 8.479, -4.678], [4.855, 5.231, -4.674], [4.854, 3.251, -4.684], [1.617, -0.015, -4.61], [1.616, 8.459, -4.686], [1.622, 5.247, -4.684], [1.622, 3.271, -4.661], [3.239, 7.846, -3.74], [3.239, 5.866, -3.74], [3.239, 2.62, -3.74], [3.239, 0.64, -3.74], [6.478, 7.846, -3.74], [6.478, 5.866, -3.74], [6.478, 2.62, -3.74], [6.478, 0.64, -3.74], [6.478, 0.008, -1.87], [6.478, 8.479, -1.87], [6.478, 5.233, -1.87], [6.478, 3.253, -1.87], [3.239, 0.008, -1.87], [3.239, 8.479, -1.87], [3.239, 5.233, -1.87], [3.239, 3.253, -1.87], [4.858, 7.846, -0.935], [4.858, 5.866, -0.935], [4.858, 2.62, -0.935], [4.858, 0.64, -0.935], [1.619, 7.846, -0.935], [1.619, 5.866, -0.935], [1.619, 2.62, -0.935], [1.619, 0.64, -0.935], [1.619, 0.008, 0.935], [1.619, 8.479, 0.935], [1.619, 5.233, 0.935], [1.619, 3.253, 0.935], [4.858, 0.008, 0.935], [4.858, 8.479, 0.935], [4.858, 5.233, 0.935], [4.858, 3.253, 0.935], [6.478, 7.846, 1.87], [6.478, 5.866, 1.87], [6.478, 2.62, 1.87], [6.478, 0.64, 1.87], [3.239, 7.846, 1.87], [3.239, 5.866, 1.87], [3.239, 2.62, 1.87], [3.239, 0.64, 1.87], [3.239, 0.008, 3.74], [3.239, 8.479, 3.74], [3.239, 5.233, 3.74], [3.239, 3.253, 3.74], [6.478, 0.008, 3.74], [6.478, 8.479, 3.74], [6.478, 5.233, 3.74], [6.478, 3.253, 3.74], [1.63, 7.849, 4.607], [1.622, 5.878, 4.653], [1.616, 2.599, 4.647], [1.616, 0.624, 4.7], [4.847, 7.835, 4.605], [4.854, 5.862, 4.678], [4.86, 2.606, 4.662], [4.863, 0.629, 4.702], [1.681, 5.137, 6.44], [4.803, 5.127, 6.487], [1.614, 0.036, 6.56], [4.877, 0.046, 6.566], [4.835, 8.496, 6.526], [1.652, 8.488, 6.536], [1.592, 3.181, 6.585], [4.864, 3.166, 6.613], [6.477, 7.738, 7.059], [0.005, 5.827, 7.259], [3.234, 5.801, 7.447], [3.251, 7.779, 7.415], [3.241, 0.619, 7.495], [3.209, 2.59, 7.516], [0.005, 2.566, 7.556], [0.013, 0.572, 7.607], [0.237, 5.468, 9.133], [3.246, 10.314, 9.304], [3.275, 8.356, 9.338], [2.936, 5.309, 9.411], [0.043, 10.318, 9.467], [3.164, 3.342, 9.42], [6.459, 3.438, 9.577], [1.661, 7.362, 9.942], [4.827, 7.133, 9.941], [4.784, 2.516, 10.033], [4.848, 0.613, 10.153], [0.025, 8.461, 10.231], [1.681, 0.66, 10.224], [1.642, 2.612, 10.458], [6.098, 4.603, 11.736], [2.097, 0.289, 12.105], [4.567, 0.728, 12.129], [5.012, 2.725, 12.254], [1.405, 3.275, 12.374], [6.427, 8.558, 12.501], [0.018, 0.273, 12.698], [0.591, 6.332, 12.729], [2.109, 8.734, 12.79], [4.312, 5.207, 13.071], [2.695, 6.686, 13.482], [3.336, 3.245, 13.694], [4.708, 7.952, 13.868], [0.133, 2.038, 13.997], [3.335, 9.694, 14.471], [5.887, 6.043, 14.612], [1.599, 4.36, 15.918], [1.788, 1.09, 16.025], [4.811, 1.072, 16.064], [1.62, 7.775, 16.094], [4.942, 4.077, 16.081], [4.853, 7.992, 16.232], [0.066, 9.693, 17.528], [0.084, 6.125, 17.833], [0.077, 2.641, 17.712], [3.263, 9.653, 17.827], [3.295, 6.093, 17.524], [3.27, 2.696, 17.728], [1.659, 0.92, 19.483], [1.661, 7.893, 19.492], [1.675, 4.416, 19.502], [4.918, 0.918, 19.454], [4.915, 7.898, 19.393], [4.912, 4.412, 19.477], [0.046, 9.633, 21.142], [0.06, 6.158, 21.22], [0.056, 2.663, 21.182], [3.286, 9.638, 21.191], [3.301, 6.165, 21.102], [3.293, 2.664, 21.18], [1.655, 0.947, 22.937], [1.661, 7.932, 22.934], [1.675, 4.348, 22.909], [4.916, 0.944, 22.88], [4.916, 7.933, 22.872], [4.919, 4.348, 22.885], [0.03, 9.679, 24.694], [0.055, 6.128, 24.633], [0.032, 2.658, 24.698], [3.293, 9.686, 24.583], [3.317, 6.123, 24.522], [3.298, 2.658, 24.655]]}, "structure_relaxed_in_r2scan": {"lattice_angstrom": [[6.478, 0.0, 0.0], [0.0, 10.451, 0.0], [2.191, 0.818, 40.084]], "species": ["Rh", "Rh", "Rh", "Rh", "Rh", "Rh", "Zn", "Y", "Y", "Y", "O", "Y", "Y", "Zn", "Y", "O", "O", "O", "O", "O", "O", "O", "Zn", "Zn", "O", "Zn", "Zn", "Zn", "Zn", "O", "Zn", "O", "O", "Zn", "O", "O", "O", "O", "O", "Zn", "Zn", "Zn", "Zn", "Zn", "O", "Zn", "O", "Zn", "O", "Zn", "O", "Zn", "O", "Zn", "O", "Zn", "O", "Zn", "O", "Zn", "O", "Zn", "O", "Zn", "O", "Zn", "O", "Zn", "O", "Zn", "O", "Zn", "O", "Zn", "O", "Zn", "O", "Zn", "O", "Zn", "O", "Zn", "O", "Zn", "O", "Zn", "O", "Zn", "O", "Zn", "O", "Zn", "O", "Zn", "O", "Zn", "O", "Zn", "O", "Zn", "O", "Zn", "O", "Zn", "O", "Zn", "O", "Zn", "Zn", "Zn", "Zn", "O", "O", "O", "O", "Zn", "O", "O", "Zn", "O", "Zn", "Zn", "O", "Zn", "Zn", "O", "Zn", "Zn", "O", "O", "Zn", "Zn", "Zn", "O", "O", "O", "Zn", "Y", "Zn", "Zn", "O", "O", "Y", "O", "O", "O", "O", "Y", "Y", "O", "Y", "Y", "Y", "Rh", "Rh", "Rh", "Rh", "Rh", "Rh", "Y", "Y", "Y", "Y", "Y", "Y", "Rh", "Rh", "Rh", "Rh", "Rh", "Rh", "Y", "Y", "Y", "Y", "Y", "Y", "Rh", "Rh", "Rh", "Rh", "Rh", "Rh", "Y", "Y", "Y", "Y", "Y", "Y"], "cartesian_positions_angstrom": [[5.959, 6.934, -14.092], [6.0, 3.758, -13.807], [2.601, 6.957, -13.882], [2.712, 3.866, -13.694], [5.781, 0.173, -13.393], [2.802, 0.177, -12.984], [4.318, 2.243, -12.69], [0.936, 8.57, -12.305], [1.143, 2.326, -12.175], [4.249, 8.225, -12.236], [5.994, 6.729, -11.907], [4.8, 4.945, -11.132], [1.485, 5.638, -10.959], [1.921, 10.53, -10.458], [4.928, 0.435, -10.43], [1.557, 3.41, -10.284], [1.55, 7.96, -10.26], [4.888, 2.854, -10.268], [4.779, 8.669, -10.1], [3.294, 5.772, -9.628], [6.293, 5.672, -9.46], [0.309, 0.692, -9.333], [3.124, 2.713, -9.306], [6.3, 7.689, -9.29], [3.223, 0.731, -9.139], [3.22, 7.779, -9.248], [0.086, 2.716, -9.19], [3.247, 5.264, -7.619], [6.449, 5.23, -7.54], [6.462, 8.451, -7.489], [0.08, 10.437, -7.479], [3.234, 3.298, -7.461], [3.216, 8.44, -7.437], [3.249, 10.42, -7.357], [0.006, 3.258, -7.372], [1.621, 5.842, -6.631], [4.832, 5.863, -6.595], [4.921, 0.621, -6.551], [1.636, 0.64, -6.481], [4.833, 2.603, -6.52], [1.647, 2.618, -6.486], [4.857, 7.837, -6.507], [1.583, 7.812, -6.523], [4.866, 0.014, -4.66], [4.857, 8.485, -4.668], [4.854, 5.237, -4.692], [4.854, 3.255, -4.672], [1.616, -0.01, -4.626], [1.616, 8.463, -4.679], [1.623, 5.252, -4.704], [1.622, 3.275, -4.65], [3.239, 7.846, -3.74], [3.239, 5.866, -3.74], [3.239, 2.62, -3.74], [3.239, 0.64, -3.74], [6.478, 7.846, -3.74], [6.478, 5.866, -3.74], [6.478, 2.62, -3.74], [6.478, 0.64, -3.74], [6.478, 0.008, -1.87], [6.478, 8.479, -1.87], [6.478, 5.233, -1.87], [6.478, 3.253, -1.87], [3.239, 0.008, -1.87], [3.239, 8.479, -1.87], [3.239, 5.233, -1.87], [3.239, 3.253, -1.87], [4.858, 7.846, -0.935], [4.858, 5.866, -0.935], [4.858, 2.62, -0.935], [4.858, 0.64, -0.935], [1.619, 7.846, -0.935], [1.619, 5.866, -0.935], [1.619, 2.62, -0.935], [1.619, 0.64, -0.935], [1.619, 0.008, 0.935], [1.619, 8.479, 0.935], [1.619, 5.233, 0.935], [1.619, 3.253, 0.935], [4.858, 0.008, 0.935], [4.858, 8.479, 0.935], [4.858, 5.233, 0.935], [4.858, 3.253, 0.935], [6.478, 7.846, 1.87], [6.478, 5.866, 1.87], [6.478, 2.62, 1.87], [6.478, 0.64, 1.87], [3.239, 7.846, 1.87], [3.239, 5.866, 1.87], [3.239, 2.62, 1.87], [3.239, 0.64, 1.87], [3.239, 0.008, 3.74], [3.239, 8.479, 3.74], [3.239, 5.233, 3.74], [3.239, 3.253, 3.74], [6.478, 0.008, 3.74], [6.478, 8.479, 3.74], [6.478, 5.233, 3.74], [6.478, 3.253, 3.74], [1.63, 7.853, 4.634], [1.628, 5.876, 4.647], [1.616, 2.604, 4.67], [1.615, 0.632, 4.689], [4.846, 7.851, 4.644], [4.855, 5.87, 4.664], [4.862, 2.607, 4.684], [4.863, 0.631, 4.696], [1.707, 5.153, 6.454], [4.834, 5.144, 6.482], [1.598, 0.044, 6.566], [4.884, 0.05, 6.578], [4.839, 8.498, 6.55], [1.641, 8.497, 6.533], [1.6, 3.195, 6.593], [4.877, 3.183, 6.621], [6.481, 7.759, 7.17], [0.03, 5.818, 7.262], [3.263, 5.825, 7.449], [3.232, 7.809, 7.448], [3.237, 0.642, 7.473], [3.218, 2.607, 7.536], [0.017, 2.588, 7.59], [0.01, 0.598, 7.621], [0.309, 5.502, 9.13], [3.222, 10.372, 9.299], [3.178, 8.405, 9.378], [3.41, 5.356, 9.405], [0.008, 10.358, 9.518], [3.191, 3.39, 9.416], [6.49, 3.528, 9.577], [1.554, 7.44, 10.016], [4.815, 7.349, 9.95], [4.812, 2.588, 10.114], [4.814, 0.682, 10.142], [-0.118, 8.528, 10.409], [1.661, 0.726, 10.197], [1.666, 2.67, 10.485], [6.151, 4.648, 11.8], [2.131, 0.278, 12.051], [4.573, 0.78, 12.136], [5.008, 2.784, 12.219], [1.431, 3.329, 12.374], [6.447, 8.641, 12.689], [0.05, 0.349, 12.658], [0.601, 6.399, 12.764], [2.154, 8.746, 12.688], [4.337, 5.268, 13.077], [2.719, 6.748, 13.53], [3.348, 3.317, 13.727], [4.683, 8.001, 13.957], [0.147, 2.039, 14.037], [3.289, 9.756, 14.49], [5.911, 6.078, 14.648], [1.576, 4.386, 15.887], [1.764, 1.084, 16.023], [4.789, 1.088, 16.04], [1.611, 7.822, 16.073], [4.926, 4.15, 16.106], [4.788, 7.992, 16.244], [0.022, 9.713, 17.447], [0.051, 6.149, 17.826], [0.054, 2.659, 17.67], [3.223, 9.675, 17.816], [3.247, 6.104, 17.497], [3.249, 2.714, 17.659], [1.628, 0.951, 19.449], [1.626, 7.918, 19.457], [1.648, 4.422, 19.465], [4.888, 0.954, 19.425], [4.876, 7.916, 19.384], [4.878, 4.426, 19.448], [0.01, 9.654, 21.06], [0.023, 6.172, 21.191], [0.02, 2.685, 21.127], [3.253, 9.661, 21.152], [3.268, 6.183, 21.048], [3.265, 2.686, 21.13], [1.627, 0.971, 22.895], [1.627, 7.939, 22.885], [1.646, 4.384, 22.875], [4.882, 0.974, 22.861], [4.884, 7.94, 22.838], [4.886, 4.372, 22.859], [-0.002, 9.679, 24.576], [0.013, 6.126, 24.617], [0.02, 2.67, 24.609], [3.26, 9.71, 24.527], [3.286, 6.157, 24.476], [3.282, 2.688, 24.626]]}}], "notes_on_the_results": {"notes": ["in cell 1 one or more of the contact's atoms have at least four O neighbours, as in their oxide, which the mixed layer's thickness can miss; the barrier is that of this reacted interface", "in cell 1 the two interfaces together hold much more O than the semiconductor's formula gives, as the search could add and remove atoms; a real contact with less O to draw on could have another barrier", "at electron barriers under 0.37 eV the Fermi level is inside r²SCAN's own conduction band, whose electrons may hold the barrier up", "in its cell the two crystals have mixed, so the interface isn't abrupt: the barrier there is that of the mixed layer found, and not of the contact's own crystal and face, and the interface energy includes the heat of that reaction, as far as this thin cell and short search let it go", "the search could add or remove atoms at the chemical potentials given, as if from a reservoir, and the interface energy includes what that gained; had the two crystals been their only source, with pure elements left over, the same cells would give −0.54 J/m², or less if those elements reacted in turn"]}, "run_times": ["structure search with the learned potential PET-MAD (189 atoms): 1,011 s on 16 vCPUs (AMD EPYC).", "r²SCAN relaxation in our DFT code (189 atoms): 979 s on 16 vCPUs (Intel Xeon).", "r²SCAN single point in our DFT code (189 atoms): 301 s on 60 vCPUs (AMD EPYC)."]}